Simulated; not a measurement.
{"formula": "GdYCu2O2S2", "space_group": "P4mm", "property": "altermagnetism and spin splitting", "method": {"name": "r²SCAN", "program": "dft", "known_error": "Its classing of a given order agreed with a second analysis for all 137 antiferromagnets in our tests, so it is as sure as the calculated order and structure."}, "notes": ["In the calculated order, spins are opposed in all of the Gd–Gd pairs at 3.83 Å and in none at 5.41 Å. The real crystal's pattern can be another.", "The remaining notes are on the crystal's structure and ground state.", "The gap in r²SCAN is typically 20 to 30% too narrow, by our tests.", "r²SCAN can choose the wrong magnetic order, or give one to a crystal that really has none."], "values": {"is_altermagnet": false, "largest_spin_moment_within_a_sphere_μB": 6.84}, "structure": {"cell": {"a": 3.826, "c": 8.363}, "sites": [["Gd", "1a", 0, 0, 0], ["Y", "1b", 0.5, 0.5, 0.2774], ["Cu", "2c", 0.5, 0, 0.6394], ["O", "2c", 0.5, 0, 0.1428], ["S", "1a", 0, 0, 0.468], ["S", "1b", 0.5, 0.5, 0.8123]], "relaxed_in": "r²SCAN", "starting_structure": "a calculated one from the Open Quantum Materials Database"}, "ground_state": {"method": "r²SCAN", "program": "dft", "energy_above_hull_meV_per_atom": 27, "magnetic_order": "antiferromagnetic"}, "notes_on_the_results": {"notes": ["It isn't an altermagnet, since a translation takes one spin's atoms to the other's, which makes the two spins' bands the same at every k-point. None of the orders that were searched is one."]}}